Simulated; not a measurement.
{"formula": "Ba2TiS4", "space_group": "P2_1/m", "property": "point defect", "of": {"defect": "N on S's site", "site": ["S", "4f", -0.0097, 0.0059, 0.7241]}, "method": {"name": "r²SCAN+rVV10 supercell at one k-point, searched from several starting structures in PBEsol, corrected for its size, and set against HSE06's band edges", "program": "VASP 6.6.1, with our DFT code for the band edges and the permittivity, and pydefect 0.10.1 for the correction", "known_error": "Twenty-four acceptors' levels were 0.26 eV from measured ones on average, and mostly too deep; formation energies were 0.5 eV off for Schottky and Frenkel pairs, nearly all in halides, and a like calculation of neutral oxygen vacancies was 0.8 eV off."}, "notes": ["Charges from +3 to −1 were calculated, in a supercell of 56 atoms whose images lie 11.5 Å apart. There, at one mean-value k-point, away from Γ, VASP relaxed 19 defect structures with PBEsol, and then, with r²SCAN+rVV10, the best at each charge that the defect held. A relaxation stops, often at its first step in the second functional, once it is predicted to gain under 4 meV more in the first or 8 meV in the second, and that gain is counted. One that runs out of steps may have up to 50 meV left. The size correction (after Kumagai and Oba) uses a static permittivity of 9.8 to 15.8 by axis. Of three sites it is on the one that is lowest at a charge of −1, by 0.42 and 0.59 eV in PBEsol. Its other charges were started only there, and on another site its levels may differ.", "N₂ is taken as no richer than at 1000 K and 1 bar, and all else is at 0 K.", "The remaining notes are on the crystal's structure and ground state.", "The gap in r²SCAN+rVV10 is typically 20 to 30% too narrow, by our tests."], "caution": "Some of these results are doubtful; see the notes after them.", "structure": {"cell": {"a": 6.809, "b": 6.763, "c": 8.972, "beta": 109.54}, "sites": [["Ba", "2e", 0.2054, 0.25, 0.0388], ["Ba", "2e", 0.299, 0.25, 0.5794], ["Ti", "2e", 0.791, 0.25, 0.2116], ["S", "2e", 0.5777, 0.25, 0.3582], ["S", "2e", 0.63, 0.25, 0.9462], ["S", "4f", -0.0097, 0.0059, 0.7241]], "relaxed_in": "r²SCAN+rVV10", "starting_structure": "a calculated one from the Alexandria database"}, "values": {"host_band_gap_eV": 3.3, "stable_charges": [2, 1, -1], "transition_levels": [{"charges": "+2/+1", "above_valence_band_eV": 0.21, "below_conduction_band_eV": 3.09}, {"charges": "+1/-1", "above_valence_band_eV": 1.03, "below_conduction_band_eV": 2.27}], "formation_energy_with_fermi_level_at_valence_band_top_eV": {"+3": 2.56, "+2": 1.96, "+1": 2.17, "0": 3.33, "-1": 4.22}, "formation_energy_with_fermi_level_in_mid_gap_eV": 2.57, "growth_for_these_energies": {"favours_the_defect": "most", "chemical_potentials_from_elements_at_0_K_eV": {"N": -1.03, "S": -0.94}, "in_equilibrium_with": ["N₂ gas at 1000 K and 1 bar", "solid Ba₃TiS₅ from the Materials Project", "solid TiN from the Materials Project"]}, "unpaired_electrons": {"+2": 1, "+1": 0, "-1": 0}, "capture_of_a_carrier": {"charge_before": 0, "captures": "electron", "zero_phonon_line_eV": 2.4, "relaxation_energy_eV": 0.74, "mean_phonon_energy_meV": 41, "huang_rhys_factor": null, "classical_barrier_to_nonradiative_capture_eV": 0.93, "emission_peak_if_radiative_eV": 1.66, "emission_width_at_300_K_eV": 0.51}}, "ground_state": {"method": "r²SCAN+rVV10", "program": "our DFT code", "energy_above_hull_meV_per_atom": 0, "magnetic_order": "none"}, "notes_on_the_results": {"notes": ["Aligned by the mean electrostatic potential, HSE06's valence-band top lies 0.35 eV below r²SCAN+rVV10's, and its conduction-band bottom 0.33 eV above r²SCAN+rVV10's, whose gap is 2.62 eV with the supercell's settings. Unless it is said below, a deep level stays put while those edges move, so its depth changes by that edge's shift.", "The level (+1/−1) takes more than one electron at once (negative U), and there the charge 0 lies 0.13 eV higher.", "At a charge of −1, it has 1 Ti at 1.74 Å and 1 Ba at 2.83 Å, where S had 1 Ti at 2.23 Å and 1 Ba at 3.17 Å, and lies 0.5 Å off the site. At a charge of +1, it has 1 S at 1.68 Å, 1 Ti at 1.87 Å and 1 Ba at 2.82 Å, where S had 1 Ti at 2.23 Å and 1 Ba at 3.17 Å, and lies 1.0 Å off the site, and one S atom has moved 1.0 Å towards the defect's site. At a charge of +2, with one unpaired electron and 67% of the atoms' spin on one N and one S, it has 1 S at 1.64 Å, 1 Ti at 1.94 Å and 1 Ba at 2.97 Å, where S had 1 Ti at 2.23 Å and 1 Ba at 3.17 Å, and lies 1.0 Å off the site, and one S atom has moved 1.1 Å towards the defect's site.", "At a charge of +3 it or the atoms near it can rearrange, but the best such structure that was found misses being stable by 0.60 eV where it comes nearest: it has 1 Ti at 1.72 Å and 1 Ba at 3.22 Å, where S had 1 Ti at 2.23 Å and 1 Ba at 3.17 Å, and lies 1.2 Å off the site, and 2 S atoms have moved 1.0 Å off their sites, and two S have formed a bond of 2.13 Å.", "At a charge of 0 the defect can capture an electron from the conduction-band bottom, which frees 2.40 eV. The atoms then move, by 7.0 amu^½ Å in mass-weighted distance, and give 0.74 eV to phonons, so the emission peaks at 1.66 eV. Of that relaxation, 0.21 eV is the correction for the cell's size, mostly for the ions' polarisation beyond it. The motion and its forces are only those within the cell. By the forces that set off that motion, the phonons' mean energy is 41 meV, and so the Huang–Rhys factor is 18. That makes the band 0.41 eV wide at half its height in the cold, and 0.51 eV at 300 K. The two states' parabolas cross 0.93 eV up, which is the classical barrier to capture without light. Any error in HSE06's gap passes into these energies. This capture is at the level (0/−1), 0.90 eV above the valence-band top and 2.40 eV below the conduction-band bottom. That isn't among the levels above, since the state at a charge of 0 misses being stable by 0.13 eV where it comes nearest. In that state, with one unpaired electron and 67% of the atoms' spin on one N, it has 1 Ti at 1.80 Å and 1 Ba at 2.72 Å, where S had 1 Ti at 2.23 Å and 1 Ba at 3.17 Å, and lies 0.8 Å off the site. Stiff modes rule the phonons' mean energy, and far softer ones the atoms' motion, so that Huang–Rhys factor can't be trusted. The electron is taken from its band's edge, though by this method it first traps itself in this crystal, by 0.19 eV, which would lower the zero-phonon line by as much. In our tests in GaN, this method's emission peaks were 0.15 to 0.9 eV too low.", "That near the valence-band top, and at so high a charge, (+2/+1) may not lie in the gap at all, given the error of the correction for the cell's size.", "The level (+2/+1) lies inside r²SCAN's own valence band, and would leave the gap if it moved with that edge to HSE06's. By this method, the last hole at a charge of +2 is bound hardly more deeply, if at all, than one that traps itself in the perfect crystal, which gains perhaps 0.19 eV with its self-interaction avoided. So it may belong or pass to the host, and that charge may not be stable. Only the nearest neighbours are listed, so longer bonds may be left out. HSE06 often makes so wide a gap too narrow, by a few tenths of an eV or, in the widest, by over 2 eV, so levels may lie further from one edge or both than is given, and one just inside the true gap may be missed. The edges' error also passes into the formation energies of charged states, and of those with a shallow or localised carrier.", "Another form of this crystal is 3 meV per atom lower, so this one may be unstable to a distortion that this supercell can't hold."]}, "run_times": {"this_property": ["Our DFT code, r²SCAN single point, 2 runs (14 atoms): 12 s (24 k-points) and 25 s (96 k-points) on 4 vCPUs (AMD EPYC).", "Our DFT code, r²SCAN single point with band energies, 3 runs (14 atoms, 24 k-points): from 9 s (bands at 50 k-points) to 17 s (bands at 86 k-points) on 16 vCPUs (AMD EPYC), summing to 36 s.", "Our DFT code, r²SCAN single point with band energies (14 atoms, 24 k-points, bands at 10 k-points): 15 s on 4 vCPUs (AMD EPYC).", "Our DFT code, HSE06 single point with band energies (14 atoms, 24 k-points, bands at 3 k-points): 2.7 min on 16 vCPUs (AMD EPYC).", "Our DFT code, r²SCAN single point with band energies (14 atoms, 72 k-points, bands at 4 k-points): 21 s on 4 vCPUs (Intel Xeon).", "Our DFT code, r²SCAN DFPT Γ-point phonons, permittivity and Born charges with their ground state (14 atoms, 40 k-points, further k-points of its own for the field's response): 42 s on 16 vCPUs (AMD EPYC).", "pydefect, finite-size charge corrections, 22 runs: 2 to 4 s each on 4 vCPUs (Intel Xeon), summing to 48 s.", "Its runs, timed or not, include those on the perfect crystal, and any on an element, but not those behind its hull of competing phases."]}}